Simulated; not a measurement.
{"formula": "AgHgAsS3", "space_group": "Cc", "property": "Seebeck coefficient against doping and temperature", "of": {"carriers": "electrons"}, "method": {"name": "Boltzmann equation at a constant relaxation time, on HSE06's bands with spin–orbit coupling, as our own script fitted them to its levels and r²SCAN's", "program": "The DFT code and BoltzTraP2 26.3.1", "known_error": "In our only tests with gaps over 1 eV in r²SCAN, on three oxides and TiCoSb, whose gaps reach 2.2 eV, it fell short of all 14 measured coefficients, typically by a third."}, "notes": ["BoltzTraP2 interpolated the bands from 306 k-points that symmetry leaves distinct, and misses further points near the edges by about 2 meV.", "Each mass is that of one parabolic band with as many electrons and the same conductivity or Seebeck coefficient.", "The values without an axis are for grains of all orientations side by side. In so low a symmetry the axes are the conductivity's principal ones, which are found anew at each doping and temperature.", "While one sign of carrier conducts, the coefficient depends on how the relaxation time changes with energy, and not on its length. The second set of values has scattering in proportion to the density of states, which in doped crystals missed measurements by more, nearly always falling short, and sometimes had the wrong sign.", "The highest power factor is sought among the dopings of 10¹⁷ to 10²¹ per cm³ that give the coefficient the carriers' own sign, and leave the Fermi level within 0.5 eV of the gap.", "Doping only moves the Fermi level in the static crystal's bands, which is crude at 10²¹ per cm³. Phonon drag and polarons are left out, and whether the crystal can be so doped or so heated isn't calculated.", "The remaining notes are on the crystal's structure and ground state.", "r²SCAN puts Cu's and Ag's filled d levels too high, so such a compound's gap is typically 0.6 to 1.1 eV too narrow, and can close."], "caution": "Some of these results are doubtful; see the notes after them.", "values": {"net_doping_per_cm3": [1e+18, 1e+19, 1e+20, 1e+21], "seebeck_coefficient_microvolt_per_K": {"300 K": [-438, -244, -81, -29], "600 K": [-522, -325, -143, -53], "900 K": [-576, -378, -191, -76]}, "seebeck_coefficient_with_scattering_by_density_of_states_microvolt_per_K": {"300 K": [-396, -206, -55, 34], "600 K": [-478, -282, -102, 35], "900 K": [-522, -325, -135, 22]}, "seebeck_coefficient_by_axis_microvolt_per_K": {"best conducting": {"300 K": [-430, -236, -76, -32], "600 K": [-513, -317, -136, -56], "900 K": [-568, -370, -185, -77]}, "second": {"300 K": [-444, -249, -85, -23], "600 K": [-528, -331, -147, -45], "900 K": [-580, -383, -194, -71]}, "third": {"300 K": [-451, -256, -87, -35], "600 K": [-534, -337, -150, -61], "900 K": [-586, -388, -198, -82]}}, "conductivity_over_relaxation_time_1e18_per_ohm_m_s": {"300 K": [0.049, 0.49, 4.8, 31], "600 K": [0.048, 0.48, 4.6, 30], "900 K": [0.045, 0.45, 4.3, 27]}, "conductivity_over_relaxation_time_by_axis_1e18_per_ohm_m_s": {"best conducting": {"300 K": [0.073, 0.72, 6.6, 40], "600 K": [0.067, 0.66, 6.2, 38], "900 K": [0.06, 0.6, 5.6, 35]}, "second": {"300 K": [0.05, 0.5, 5.3, 36], "600 K": [0.051, 0.51, 5.1, 34], "900 K": [0.049, 0.49, 4.8, 31]}, "third": {"300 K": [0.023, 0.24, 2.6, 18], "600 K": [0.025, 0.25, 2.6, 17], "900 K": [0.025, 0.25, 2.4, 16]}}, "fermi_level_above_the_conduction_band_bottom_eV": {"300 K": [-0.07, 0.0, 0.12, 0.46], "600 K": [-0.19, -0.06, 0.1, 0.44], "900 K": [-0.33, -0.15, 0.06, 0.41]}, "conductivity_mass_in_electron_masses": {"300 K": [0.58, 0.58, 0.58, 0.9], "600 K": [0.59, 0.59, 0.61, 0.95], "900 K": [0.63, 0.63, 0.66, 1.0]}, "seebeck_mass_in_electron_masses": {"300 K": [0.65, 0.65, 0.61, 0.97], "600 K": [0.62, 0.62, 0.61, 0.89], "900 K": [0.63, 0.63, 0.64, 0.87]}, "highest_power_factor_over_relaxation_time_1e10_W_per_m_K2_s": {"300 K": 3.7, "600 K": 9.4, "900 K": 17}, "doping_at_that_power_factor_per_cm3": {"300 K": 4e+19, "600 K": 1e+20, "900 K": 2e+20}, "seebeck_coefficient_at_that_power_factor_microvolt_per_K": {"300 K": -138, "600 K": -145, "900 K": -138}, "gap_of_these_bands_eV": 2.09}, "structure": {"cell": {"a": 6.701, "b": 11.339, "c": 7.848, "beta": 114.13}, "sites": [["Ag", "4a", 0, 0.0195, 0], ["Hg", "4a", 0.0231, 0.3189, 0.5332], ["As", "4a", 0.0278, 0.3528, 0.0485], ["S", "4a", 0.3953, 0.375, 0.1936], ["S", "4a", 0.4268, 0.0093, 0.1742], ["S", "4a", 0.469, 0.2855, 0.7377]], "relaxed_in": "r²SCAN", "starting_structure": "a measured one from the Crystallography Open Database"}, "ground_state": {"method": "r²SCAN", "program": "dft", "energy_above_hull_meV_per_atom": 4, "magnetic_order": "none"}, "notes_on_the_results": {"notes": ["The bands are r²SCAN's, corrected by a fit to HSE06's own levels at 51 k-points. Near the edges the fit misses a point that is left out of it by about 11 meV, on average.", "The bands have a gap of 2.09 eV, against a gap of 1.51 eV in r²SCAN with spin–orbit coupling.", "Within 0.3 eV of their bottom, the conduction bands have minima at Γ (one valley). Near the valence band's top the fit misses one of HSE06's own levels by 46 meV."]}, "run_times": {"this_property": ["r²SCAN+SOC single point with band energies, 7 runs (12 atoms, 36 k-points): from 14 s (bands at 9 k-points) to 46 s (bands at 78 k-points) on 16 vCPUs (AMD EPYC), summing to 3.9 min.", "Gaussian-process model of a hybrid's correction to the bands, 4 runs: 2 to 5 s each on 4 vCPUs (Intel Xeon), summing to 14 s.", "HSE06+SOC single point with band energies, 4 runs (12 atoms, 20 k-points, light settings): from 3.1 min (bands at 9 k-points) to 3.8 min (bands at 12 k-points) on 16 vCPUs (AMD EPYC), summing to 14 min.", "BoltzTraP2, band interpolation and Boltzmann transport (12 atoms, 16 bands, 306 irreducible k-points): 12 s on 4 vCPUs (Intel Xeon).", "BoltzTraP2, band interpolation and search for valleys (12 atoms, 16 bands, 306 irreducible k-points): 5 s on 4 vCPUs (Intel Xeon).", "Together these used 4.7 vCPU-hours."]}}